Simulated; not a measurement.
{"title": "A matched pair for the selective deposition of Mo: Mo(CO)₆, with no inhibitor, on hydroxylated SiGe and on SiO₂", "precursor": "Mo(CO)₆ [hexacarbonylmolybdenum]", "co-reactant": "H₂ [hydrogen]", "series": ["Selective deposition: Mo(CO)₆ [hexacarbonylmolybdenum], with no inhibitor, on two surfaces. The first is each member in turn, and the second is amorphous SiO₂ with 4.1 OH per nm²", "Selective deposition: each precursor, with no inhibitor, on two surfaces. The first is Si₀.₅Ge₀.₅(100), with OH on each dimer's Si and H on its Ge, on alternate sides of the row, and the second is amorphous SiO₂ with 4.1 OH per nm²"], "method": "Plane-wave PAW DFT, on periodic slabs. Learned potentials quenched any glass and proposed the poses and paths, and r²SCAN+rVV10 refined the lowest, so it gives the structures, bond lengths and charges. The other functionals' energies are single points on those structures, with hybrids only where the slab has a gap. A lower pose or path may exist, and only a few sorts of first reaction were searched.", "known_errors": "Such calculations failed our test of whether they predict a measured selectivity. A kinetic rule, which we fixed beforehand, turned their energies into a call of growth on one surface, on the other, or with no selectivity. It was right for 22 of 50 published cases (44%), where always saying “no selectivity” is right for 25. Of the 25 selective cases it got 6 and had 3 backwards, and it called 9 of the other 25 selective. Where all the functionals agreed it was right for 19 of 38. On 24 further cases it got 11, as does that same guess. This tests the slabs, the energies and that rule together, and says nothing of any one energy's accuracy. The simpler comparisons of rates that are given here weren't tested themselves, and neither they nor the methods' agreement should be read as a forecast of whether or where a film grows. Each surface is one small, ideal patch, which is taken to stay as it is. A rate is that of the most reactive site that was found, however scarce, so a face with few such sites can seem as reactive as one with many. Steps, grain boundaries, dirt, later reactions, the precursor's decomposition in the gas and the growth of nuclei are left out, so a ratio of first steps' rates isn't a film's selectivity. This method's transition states missed our check against measurements: r²SCAN+rVV10 put 18 of 19, mostly of small molecules on silicon and metals, lower against the gas than experiments do, and was off by 0.38 eV on average (76% of their mean size, or 3.7 decades in a rate at 250 °C), and rev-vdW-DF2 by 0.30 eV (59%). A second check judged r²SCAN+rVV10's mean errors by pass marks that we fixed beforehand. Its measurements are mostly of small molecules, and its desorptions mostly of weakly bound ones, near 200 K. The 55 free-energy barriers to desorption from metals were 22% off, mostly too high, which passes, but is no better than guessing one value for all (rev-vdW-DF2 was 30% off, mostly too low, and misses). Without Au and Ag r²SCAN+rVV10's error is 32%, which would miss. The 31 on bare oxides and graphite were 18% off, which passes (rev-vdW-DF2 was 29% off, and misses). The 20 prefactors of desorption were 1.5 decades off, mostly too high, which only just passes, but is no better than guessing one value for all. The 16 free-energy barriers to a first reaction on metals were 26% off, mostly too low, which misses (rev-vdW-DF2 was 26% off, mostly too low, and misses). The 14 free-energy barriers to a layer's decomposition on metals were 51% off, mostly too high, which misses, and is no better than guessing one value for all (rev-vdW-DF2 was 50% off, and misses). The worst was four times too high, in a perfect layer that left its fragments no free site, and 3 more layers gave no value. The 10 chances that a precursor reacts at a collision were 4.2 decades off, too high in 8, which misses, and is no better than guessing one value for all (rev-vdW-DF2 was 4.0 decades off, too high in 8, and misses). About half of those references are our estimates from the dose that saturates a face, whereas the calculation is for its best site. The 12 chances that H₂ or CH₄ reacts at a collision with a metal were 1.6 decades off, too high in 12, which passes (rev-vdW-DF2 was 1.0 decades off, too high in 10, and passes). The 43 full layers' densities were 27% off, which misses. On metals the outcome was right for 42 of 43 molecules that react on heating, and 18 of 27 that leave whole, which misses. Another 5 of its slowest cases hadn't ended. No rate was checked for a precursor of Mo, Ru or Hf, on a native oxide, or for any precursor on a layer. The SiO₂ slab isn't in its lowest form. The values here count from the slab as it was prepared, unless they say otherwise.", "definitions": "Energies are electronic ones, in eV, with no zero-point term. A binding energy, a top and a reaction energy count from the surface and the molecule apart, and are negative where they lie lower. A reaction's top is its highest saddle, or what stands in for one, and its products may lie higher still. Its barrier is that top above the whole molecule's bound state, as it's given. No barrier was searched between that state and the gas or a path's start, so the desorption barrier is taken as the binding's size. A reaction's values are those of the site where its path was followed, and its product may lie lower at another. A table of the fastest reaction's rates takes each method's own fastest at each temperature. A star marks what is bound to the surface, and ·H a molecule or ligand that has taken up a hydrogen.", "rates": {"about": "Rates are by transition-state theory, from each named method's energies on r²SCAN+rVV10's structures, with a value for each temperature. The spread is the range of the methods' logarithms. rev-vdW-DF2 and optB88-vdW are close kin, so their agreement shows little. Gases are ideal, with their translation, rigid rotation, symmetry number and spin. Calculated vibrations are r²SCAN+rVV10's harmonic ones, of the whole molecule and of the surface's light atoms that it engages. A small imaginary one counts as real, and any under 50 cm⁻¹ is raised to that. Every site is taken to cover 0.2 nm², to match the calculated one, to ignore its neighbours and to trap each molecule that strikes it while it's empty. Desorption follows from that by detailed balance. “At once” marks a constant over kT/h, about 10¹³ s⁻¹, where this theory fails and no spread is given. A reaction's rate is how fast an unreacted site is converted for good, if that were its only reaction. A product can fall back until its by-product leaves, or until a further step uses it up, which is assumed to take a second. Only the time that a site spends unreacted is counted, so a rate can exceed that step's. The rate includes the wait for a molecule, so it can't exceed the collisions, and methods that all reach that limit may still differ on the barrier. Tunnelling, other conformers and a weakly bound molecule's free gliding are left out, so the spread isn't the whole error. These are single steps on an ideal face, and not rates of growth.", "celsius": [150, 250, 350], "pressures_Pa": {"precursor": 10, "co-reactant": 100}}, "surfaces": {"hydroxylated SiGe": {"is": "Si₀.₅Ge₀.₅(100), with OH on each dimer's Si and H on its Ge, on alternate sides of the row", "note": "The alloy is one random arrangement, with each layer half Ge and every dimer Si–Ge, whereas Ge gathers at a real face.", "slab's_band_edges_from_the_vacuum_eV": {"r²SCAN+rVV10": {"highest_filled": -4.72, "lowest_empty": -3.24}, "HSE06-D3(BJ)": {"highest_filled": -4.98, "lowest_empty": -3.09}}}, "SiO₂": {"is": "amorphous SiO₂ with 4.1 OH per nm²", "note": "This is one patch of 1.5 nm² of one glass, whose sites differ from each other and from other patches'. It has strained small rings, and hollows about 5 Å deep.", "slab's_band_edges_from_the_vacuum_eV": {"r²SCAN+rVV10": {"highest_filled": -8.15, "lowest_empty": -1.93}, "HSE06-D3(BJ)": {"highest_filled": -9.09, "lowest_empty": -1.75}}}}, "precursor_on_the_clean_surfaces": {"hydroxylated SiGe": {"cell": "1.22 nm², 84 atoms before the gas, 2×2 k-points and 540 eV", "whole_molecule": {"held_by": "2 hydrogen bonds between its O and the face's H", "shortest_distances_Å": {"its O to the face's H": 2.26}, "binding_energy_eV": {"r²SCAN+rVV10": -0.62, "rev-vdW-DF2": -0.49, "optB88-vdW": -0.7, "HSE06-D3(BJ)": -0.69, "ωB97M-V": -0.68, "spread": "0.21 eV (34%)"}, "vibrations": "calculated", "desorption": {"log10_prefactor_per_second_at_250_C": 17.0, "log10_rate_constant_per_second": {"r²SCAN+rVV10": [10.9, 12.1, 12.8], "rev-vdW-DF2": [12.4, "at once", "at once"], "optB88-vdW": [9.9, 11.3, 12.2], "HSE06-D3(BJ)": [10.0, 11.4, 12.3], "ωB97M-V": [10.1, 11.5, 12.3], "spread": [2.5, null, null]}}}, "fastest_reaction_by_r²SCAN+rVV10_at_250_C": {"equation": "Mo(CO)₆ → Mo(CO)₅* + CO", "sort": "loss of its CO to the gas", "lengths_at_its_top_Å": {"Mo–C, parting": 2.73, "Mo–O, forming": 2.69}, "barrier_eV": {"r²SCAN+rVV10": 1.28, "rev-vdW-DF2": 1.23, "optB88-vdW": 1.23, "HSE06-D3(BJ)": 1.31, "ωB97M-V": 1.34, "spread": "0.11 eV (9%)"}, "top_eV": {"r²SCAN+rVV10": 0.67, "rev-vdW-DF2": 0.74, "optB88-vdW": 0.53, "HSE06-D3(BJ)": 0.62, "ωB97M-V": 0.66, "spread": "0.21 eV (31%)"}, "reaction_energy_with_the_by_product_in_the_gas_eV": {"r²SCAN+rVV10": 0.42, "rev-vdW-DF2": 0.48, "optB88-vdW": 0.3, "HSE06-D3(BJ)": 0.29, "ωB97M-V": 0.28, "spread": "0.20 eV (48%)"}, "desorption_barrier_of_the_by_product_eV": {"r²SCAN+rVV10": 0.26, "rev-vdW-DF2": 0.21, "optB88-vdW": 0.27, "HSE06-D3(BJ)": 0.26, "ωB97M-V": 0.2, "spread": "0.07 eV (27%)"}, "vibrations": "calculated", "log10_prefactor_per_second_at_250_C": 12.7}, "log10_rate_of_the_fastest_reaction_per_site_per_second": {"r²SCAN+rVV10": [-9.2, -7.5, -6.4], "rev-vdW-DF2": [-10.1, -8.2, -7.0], "optB88-vdW": [-7.6, -6.2, -5.3], "HSE06-D3(BJ)": [-8.6, -7.0, -6.0], "ωB97M-V": [-9.2, -7.5, -6.3], "spread": [2.5, 2.0, 1.7]}}, "SiO₂": {"cell": "1.45 nm², 101 atoms before the gas, 1×1 k-points and 540 eV", "whole_molecule": {"held_by": "2 hydrogen bonds between its O and the face's H", "shortest_distances_Å": {"its O to the face's H": 1.9}, "bader_charge_of_the_bound_molecule_e": 0.0, "binding_energy_eV": {"r²SCAN+rVV10": -0.76, "rev-vdW-DF2": -0.64, "optB88-vdW": -0.95, "HSE06-D3(BJ)": -0.89, "ωB97M-V": -0.78, "spread": "0.31 eV (41%)"}, "vibrations": "calculated", "desorption": {"log10_prefactor_per_second_at_250_C": 17.6, "log10_rate_constant_per_second": {"r²SCAN+rVV10": [9.9, 11.4, 12.3], "rev-vdW-DF2": [11.3, 12.5, "at once"], "optB88-vdW": [7.5, 9.5, 10.8], "HSE06-D3(BJ)": [8.3, 10.1, 11.3], "ωB97M-V": [9.6, 11.1, 12.2], "spread": [3.8, 3.0, null]}}}, "fastest_reaction_by_r²SCAN+rVV10_at_250_C": {"equation": "Mo(CO)₆ → Mo(CO)₅* + CO", "sort": "loss of its CO to the gas", "lengths_at_its_top_Å": {"Mo–C, parting": 3.02, "Mo–O, forming": 2.88}, "barrier_eV": {"r²SCAN+rVV10": 1.13, "rev-vdW-DF2": 1.16, "optB88-vdW": 1.09, "HSE06-D3(BJ)": 1.14, "ωB97M-V": 0.99, "spread": "0.17 eV (15%)"}, "top_eV": {"r²SCAN+rVV10": 0.37, "rev-vdW-DF2": 0.52, "optB88-vdW": 0.14, "HSE06-D3(BJ)": 0.25, "ωB97M-V": 0.22, "spread": "0.38 eV (103%)"}, "reaction_energy_with_the_by_product_in_the_gas_eV": {"r²SCAN+rVV10": 0.25, "rev-vdW-DF2": 0.41, "optB88-vdW": 0.06, "HSE06-D3(BJ)": 0.16, "ωB97M-V": 0.05, "spread": "0.36 eV (144%)"}, "desorption_barrier_of_the_by_product_eV": {"r²SCAN+rVV10": 0.11, "rev-vdW-DF2": 0.09, "optB88-vdW": 0.14, "HSE06-D3(BJ)": 0.12, "ωB97M-V": 0.11, "spread": "0.05 eV (45%)"}, "vibrations": "calculated", "log10_prefactor_per_second_at_250_C": 13.3}, "log10_rate_of_the_fastest_reaction_per_site_per_second": {"r²SCAN+rVV10": [-5.7, -4.7, -4.0], "rev-vdW-DF2": [-7.4, -6.1, -5.2], "optB88-vdW": [-2.9, -2.5, -2.1], "HSE06-D3(BJ)": [-4.2, -3.5, -3.0], "ωB97M-V": [-3.8, -3.2, -2.7], "spread": [4.5, 3.6, 3.1]}}}, "co_reactant_on_what_the_precursor_leaves_at_250_C": {"SiO₂": {"the_fragment": "It's the product of Mo(CO)₆ → Mo(CO)₅* + CO. The fragment is taken as given. By r²SCAN+rVV10 at 250 °C and 10 Pa it forms at 10^-4.7 s⁻¹ for each site. An atom that is called the face's may be the fragment's.", "cell": "1.45 nm², 112 atoms before the gas, 1×1 k-points and 540 eV", "doubts": ["Some of these results are doubtful; see the notes after them."], "whole_molecule": {"held_by": "no bond or hydrogen bond, going by distances", "shortest_distances_Å": {"its H to the face's Si": 3.43}, "bader_charge_of_the_bound_molecule_e": 0.0, "binding_energy_eV": {"r²SCAN+rVV10": -0.07, "rev-vdW-DF2": -0.12, "optB88-vdW": -0.1, "HSE06-D3(BJ)": -0.1, "ωB97M-V": -0.05, "spread": "0.07 eV"}, "vibrations": "calculated", "desorption": {"log10_prefactor_per_second_at_250_C": 11.3, "log10_rate_constant_per_second": {"r²SCAN+rVV10": [11.5, 11.5, 11.5], "rev-vdW-DF2": [10.9, 11.0, 11.0], "optB88-vdW": [11.2, 11.2, 11.2], "HSE06-D3(BJ)": [11.1, 11.2, 11.2], "ωB97M-V": [11.7, 11.7, 11.6], "spread": [0.8, 0.7, 0.6]}}}, "fastest_reaction_by_r²SCAN+rVV10_at_250_C": {"equation": "Mo(CO)₅* + H₂ → Mo(CO)₅(H₂), which leaves the face", "sort": "displacement of the whole fragment from the face", "lengths_at_its_top_Å": {"Mo–O, parting": 3.05, "Mo–H, forming": 2.65}, "barrier_eV": {"r²SCAN+rVV10": 0.42, "rev-vdW-DF2": 0.44, "optB88-vdW": 0.45, "HSE06-D3(BJ)": 0.39, "ωB97M-V": 0.41, "spread": "0.06 eV (14%)"}, "top_eV": {"r²SCAN+rVV10": 0.35, "rev-vdW-DF2": 0.31, "optB88-vdW": 0.36, "HSE06-D3(BJ)": 0.29, "ωB97M-V": 0.36, "spread": "0.07 eV (20%)"}, "reaction_energy_with_the_by_product_in_the_gas_eV": {"r²SCAN+rVV10": 0.83, "rev-vdW-DF2": 0.69, "optB88-vdW": 1.06, "HSE06-D3(BJ)": 0.88, "ωB97M-V": 0.79, "spread": "0.37 eV (45%)"}, "desorption_barrier_of_the_by_product_eV": {"r²SCAN+rVV10": 0.82, "rev-vdW-DF2": 0.72, "optB88-vdW": 0.97, "HSE06-D3(BJ)": 0.97, "ωB97M-V": 0.81, "spread": "0.25 eV (30%)"}, "vibrations": "calculated", "log10_prefactor_per_second_at_250_C": 10.7}, "log10_rate_of_the_fastest_reaction_per_site_per_second": {"r²SCAN+rVV10": [0.0, 1.2, 1.9], "rev-vdW-DF2": [0.7, 1.6, 2.2], "optB88-vdW": [-2.5, -0.1, 1.4], "HSE06-D3(BJ)": [-0.3, 1.5, 2.3], "ωB97M-V": [0.1, 1.2, 1.9], "spread": [3.2, 1.7, 0.9]}, "other_reactions": [{"equation": "Mo(CO)₅* + H₂ → Mo(CO)₄(H₂)* + CO", "doubts": ["Some of these results are doubtful; see the notes after them."], "r²SCAN+rVV10": {"top_eV": 1.08, "reaction_energy_with_the_by_product_in_the_gas_eV": 0.98}, "notes_on_the_results": {"doubts": ["Its saddle is DFT's version of a proposed path's top, and wasn't joined to the reactants and the product, so a higher one may lie on the way."]}}], "notes_on_the_results": {"doubts": ["D3's coefficients for Mo switch near these structures, by a step of about 0.08 eV for each such atom, so HSE06-D3(BJ)'s values are less sure."]}}}, "comparison": {"about": "These are calculated steps on ideal slabs, and no forecast of whether or where a film grows, even where the methods agree. A rule that we built on such steps called 22 of 50 published cases of selective deposition rightly (44%), where always saying “no selectivity” gets 25. What follows comes from the same states as the rates above. The precursor's uptake is how often an empty site gains it for at least a second. Where the bound molecule stays that long, every collision is assumed to count, less any that a calculated saddle before that state turns back. Otherwise it's the collisions times the chance of its likeliest reaction that leaves its central atom there. It has a range where a product can fall back or carry that atom off, or where the whole molecule, if it ignored its neighbours, would fill most sites but leaves within a second, as the further step that uses that state up takes a second or no time. Where r²SCAN+rVV10 has a by-product leave within that second, its calculated exit is the further step, and gives no range.", "log10_of_the_precursor's_uptake_on_hydroxylated SiGe_over_that_on_SiO₂": {"r²SCAN+rVV10": [-3.5, -2.8, -2.4], "rev-vdW-DF2": [-2.6, -2.1, -1.8], "optB88-vdW": [-4.7, -3.8, -3.1], "HSE06-D3(BJ)": [-4.4, -3.5, -2.9], "ωB97M-V": [-5.4, -4.3, -3.6], "spread": [2.8, 2.2, 1.8]}, "at_250_C": "By r²SCAN+rVV10, on hydroxylated SiGe the precursor is taken up by reacting (Mo(CO)₆ → Mo(CO)₅* + CO), at about 10^-8 s⁻¹. On SiO₂ the precursor is taken up by reacting (Mo(CO)₆ → Mo(CO)₅* + CO), at about 10^-5 s⁻¹. Its calculated uptake is at least tenfold faster on SiO₂ by all 5 methods. It's under 10^-4 s⁻¹ on both by r²SCAN+rVV10 and rev-vdW-DF2."}, "run_times": {"about": "Measured hours of all the calculations that this pair draws on, most of which other records share. A card is a GPU.", "programs": ["dft", "dft", "PET-MAD-S 1.6.0", "dft-python", "simple-dftd3 1.7"], "r²SCAN+rVV10": {"core_hours": 250.61}, "rev-vdW-DF2": {"core_hours": 10.75}, "optB88-vdW": {"core_hours": 7.93}, "HSE06-D3(BJ)": {"core_hours": 40.74, "card_hours": 0.04}, "ωB97M-V": {"core_hours": 130.28, "card_hours": 0.08}, "searches, and other runs": {"core_hours": 105.46, "card_hours": 0.11}}}